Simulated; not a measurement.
{"formula": "Au2O3", "space_group": "Fdd2", "property": "point defect", "of": {"defect": "Cl on O's site", "site": ["O", "8a", 0, 0, 0.0648]}, "method": {"name": "DD-RSH-CAM supercell at one k-point, with the atoms held where r²SCAN left them after a search in PBEsol, and corrected for its size", "program": "VASP 6.6.1, with our DFT code for the band gap and the permittivities, and pydefect 0.10.1 for the correction", "known_error": "Seventeen donors' levels were 0.19 eV from measured ones on average, but the six deeper than 0.1 eV were 0.4 off and the worst 1.7."}, "notes": ["Each charge's spin was chosen at a k-point that splits degenerate levels, and in PBEsol unless another came close there, so a higher one may be the true one. Only the nearest neighbours are listed, so longer bonds may be left out.", "The remaining notes are on the crystal's structure and ground state.", "In our tests on compounds of Rh, Ir, Pd, Pt or Au with oxygen or a halogen, the gap in r²SCAN was typically 30 to 50% narrower than HSE06's, which may itself be too wide."], "caution": "Some of these results are doubtful; see the notes after them.", "structure": {"cell": {"a": 10.539, "b": 12.871, "c": 3.907}, "sites": [["Au", "16b", 0.1168, 0.2045, 0], ["O", "8a", 0, 0, 0.0648], ["O", "16b", 0.0188, 0.3321, 0.1348]], "relaxed_in": "r²SCAN", "starting_structure": "a measured one from the Crystallography Open Database"}, "values": {"host_band_gap_eV": 3.08, "stable_charges": [1, 0, -1], "transition_levels": [{"charges": "+1/0", "above_valence_band_eV": 2.07, "below_conduction_band_eV": 1.01}, {"charges": "0/-1", "above_valence_band_eV": 2.36, "below_conduction_band_eV": 0.72}]}, "ground_state": {"method": "r²SCAN", "program": "our DFT code", "energy_above_hull_meV_per_atom": 0, "magnetic_order": "none"}, "notes_on_the_results": {"notes": ["Charges from +1 to −3 were calculated, in a supercell of 80 atoms whose images lie 10.5 Å apart. There, at one mean-value k-point, away from Γ, VASP relaxed 17 defect structures with PBEsol, and then, with r²SCAN, the best at each charge that the defect held. A relaxation stops, often at its first step in the second functional, once it is predicted to gain under 4 meV more in the first or 8 meV in the second, and that gain is counted. One that runs out of steps may have up to 50 meV left. The size correction (after Kumagai and Oba) uses a static permittivity of 6.1 to 11.2 by axis. Of two sites it is on the one that is lowest at a charge of +1, by 0.61 eV in PBEsol. Its other charges were started only there, and on another site its levels may differ.", "VASP then ran DD-RSH-CAM on three of the defect's structures and on the perfect cell, with the atoms held. Those are the states that were stable in r²SCAN or might become so, and the hybrid hasn't tested any other charge. The valence-band top is the perfect cell's highest level, moved by r²SCAN's step from its k-point to the true top, and the gap of 3.1 eV is DD-RSH-CAM's by our DFT code. These values leave out spin–orbit coupling, which narrows the ground state's gap by 0.02 eV. DD-RSH-CAM's share of exact exchange falls from 100% at short range to 13% at long range, which is the inverse of the crystal's electronic permittivity, and is half way between at 0.3 Å. Where a band edge is made of d levels whose shell isn't full, DD-RSH-CAM's gap can be far too wide: by 1 to 3 eV in the monoxides from MnO to NiO (Liu et al., 2020, J. Phys.: Condens. Matter 32, 015502). In our tests it is 0.7 eV too wide in TiO₂, whose shell is empty, and in LiCoO₂, whose cobalt has no moment, it is 6.5 eV where HSE06 gives 4.2.", "As the Fermi level rises through the gap, the defect's charge goes from +1 to 0, then −1. (+1/0) lies 2.07 eV above the valence-band top and 1.01 eV below the conduction-band bottom. (0/−1) lies 2.36 eV above the valence-band top and 0.72 eV below the conduction-band bottom.", "Counting from the valence-band top, the study from r²SCAN's energies, in HSE06's gap of 2.5 eV, has (+1/0) at 1.67 eV. That puts (+1/0) 0.84 eV below HSE06's conduction-band bottom.", "At a charge of +1, it has 2 Au at 2.27 Å, where O had 2 Au at 1.96 Å, and lies 0.3 Å off the site. At a charge of 0, with one unpaired electron and 40% of the atoms' spin on one Au, it has 2 Au at 2.31 Å, where O had 2 Au at 1.96 Å, and lies 0.4 Å off the site. At a charge of −1, with two unpaired electrons and 48% of the atoms' spin on two Au, it has 2 Au at 2.33 Å, where O had 2 Au at 1.96 Å, and lies 0.4 Å off the site.", "At a charge of 0, DD-RSH-CAM leaves a force of 0.9 eV/Å, net of any in the perfect cell, on an atom, so that state might gain up to some tenths of an eV by relaxing.", "At a charge of −1 the extra electrons spread widely from each of the search's usual starting structures that settled in PBEsol, whose conduction band lies too low. So three distorted starting structures were relaxed again at a k-point where that band lies 0.23 eV higher. None gave a settled structure with those electrons localised in the gap. A DX centre isn't ruled out."]}, "run_times": {"this_property": ["Our DFT code, r²SCAN DFPT permittivity and Born charges with their ground state (10 atoms, 160 k-points, further k-points of its own for the field's response): 16 s on 16 vCPUs (AMD EPYC).", "Our DFT code, RPA@r²SCAN dielectric matrix at one q-point with its ground state (10 atoms, 3 k-points, 1,189 empty bands, 150 eV screening cutoff): 13 s on 16 vCPUs (Intel Xeon).", "Our DFT code, DD-RSH-CAM single point (10 atoms, 162 k-points): 59 s on 16 vCPUs (Intel Xeon).", "Our DFT code, DD-RSH-CAM's screened stand-in single point with band energies (10 atoms, 162 k-points, bands at 3 k-points): 99 s on 16 vCPUs (AMD EPYC).", "Our DFT code, r²SCAN single point (10 atoms, 81 k-points): 7 s on 4 vCPUs (AMD EPYC).", "Our DFT code, HSE06 single point with band energies (10 atoms, 162 k-points, bands at 3 k-points): 98 s on 16 vCPUs (AMD EPYC).", "Our DFT code, r²SCAN single point with band energies (10 atoms, 192 k-points, bands at 4 k-points): 13 s on 4 vCPUs (AMD EPYC).", "Our DFT code, r²SCAN DFPT Γ-point phonons, permittivity and Born charges with their ground state (10 atoms, 160 k-points, further k-points of its own for the field's response): 37 s on 16 vCPUs (AMD EPYC).", "pydefect, finite-size charge corrections, 20 runs: 2 to 3 s each on 4 vCPUs (AMD EPYC), summing to 43 s.", "Its runs, timed or not, include those on the perfect crystal, and the semilocal search for the defect's structures."]}}